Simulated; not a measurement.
{"formula": "Ni3(P2O7)2", "space_group": "P-1", "property": "electric field gradients and quadrupole couplings", "method": {"name": "r²SCAN+U+rVV10 (U = 2.4 eV on Ni)", "program": "our DFT code", "known_error": "In our tests on 74 crystals, none a known magnet or with a U, 83 quadrupole couplings lay typically 10% from the measured ones, but small ones can be far off, and in four salts with nearly degenerate d orbitals Fe's Mössbauer splittings were mostly 1.6 to 3 times too large."}, "notes": ["The gradients are for atoms at rest. Vzz is the tensor's principal value of largest size. A coupling is the size of eQVzz/h, for the isotope's tabulated quadrupole moment Q (Stone, IAEA, INDC(NDS)-0833, 2021). A site's number counts its element's sites in the structure's order.", "The gradients are those of the magnetic state, whose order, uneven filling of the orbitals or slight distortion can give a site a gradient or an asymmetry that the structure's symmetry forbids. Where it makes a site's atoms differ, the largest is given. An NQR line leaves out the hyperfine field of that order, which would split it.", "The remaining notes are on the crystal's structure and ground state.", "In our tests on oxides, the gap in r²SCAN with a U missed measured ones by 0.5 eV on average, and was about as often too wide as too narrow.", "r²SCAN+U+rVV10 can choose the wrong magnetic order, or give one to a crystal that really has none."], "caution": "Some of these results are doubtful; see the notes after them.", "values": {"sites": {"Ni1": {"Vzz_1e21_V_per_m2": -3.59, "asymmetry": 0.2, "isotope": "61Ni", "quadrupole_coupling_size_MHz": 14.1, "highest_NQR_line_MHz": 7.08}, "Ni2": {"Vzz_1e21_V_per_m2": 6.45, "asymmetry": 0.27, "isotope": "61Ni", "quadrupole_coupling_size_MHz": 25.2, "highest_NQR_line_MHz": 12.8}, "Ni3": {"Vzz_1e21_V_per_m2": 3.63, "asymmetry": 0.3, "isotope": "61Ni", "quadrupole_coupling_size_MHz": 14.2, "highest_NQR_line_MHz": 7.21}, "P1": {"Vzz_1e21_V_per_m2": 4.88, "asymmetry": 0.62}, "P2": {"Vzz_1e21_V_per_m2": 5.46, "asymmetry": 0.28}, "P3": {"Vzz_1e21_V_per_m2": 4.66, "asymmetry": 0.13}, "P4": {"Vzz_1e21_V_per_m2": 5.63, "asymmetry": 0.35}, "O1": {"Vzz_1e21_V_per_m2": 8.99, "asymmetry": 0.93, "Vzz_axis": "at 14° to its shortest bond (to P)", "isotope": "17O", "quadrupole_coupling_size_MHz": 5.56, "highest_NQR_line_MHz": 1.49}, "O2": {"Vzz_1e21_V_per_m2": 9.55, "asymmetry": 0.71, "Vzz_axis": "at 25° to its shortest bond (to P)", "isotope": "17O", "quadrupole_coupling_size_MHz": 5.91, "highest_NQR_line_MHz": 1.64}, "O3": {"Vzz_1e21_V_per_m2": 9.47, "asymmetry": 0.61, "Vzz_axis": "towards a neighbouring P", "isotope": "17O", "quadrupole_coupling_size_MHz": 5.86, "highest_NQR_line_MHz": 1.65}, "O4": {"Vzz_1e21_V_per_m2": 9.81, "asymmetry": 0.41, "Vzz_axis": "towards a neighbouring P", "isotope": "17O", "quadrupole_coupling_size_MHz": 6.07, "highest_NQR_line_MHz": 1.77}, "O5": {"Vzz_1e21_V_per_m2": 9.36, "asymmetry": 0.85, "Vzz_axis": "towards a neighbouring P", "isotope": "17O", "quadrupole_coupling_size_MHz": 5.79, "highest_NQR_line_MHz": 1.57}, "O6": {"Vzz_1e21_V_per_m2": 8.82, "asymmetry": 0.74, "Vzz_axis": "towards a neighbouring P", "isotope": "17O", "quadrupole_coupling_size_MHz": 5.46, "highest_NQR_line_MHz": 1.51}, "O7": {"Vzz_1e21_V_per_m2": 8.68, "asymmetry": 0.91, "Vzz_axis": "at 29° to its shortest bond (to P)", "isotope": "17O", "quadrupole_coupling_size_MHz": 5.37, "highest_NQR_line_MHz": 1.44}, "O8": {"Vzz_1e21_V_per_m2": -7.52, "asymmetry": 0.63, "Vzz_axis": "at 80° to its shortest bond (to P)", "isotope": "17O", "quadrupole_coupling_size_MHz": 4.65, "highest_NQR_line_MHz": 1.31}, "O9": {"Vzz_1e21_V_per_m2": -12.8, "asymmetry": 0.96, "Vzz_axis": "at 86° to its shortest bond (to P)", "isotope": "17O", "quadrupole_coupling_size_MHz": 7.94, "highest_NQR_line_MHz": 2.11}, "O10": {"Vzz_1e21_V_per_m2": 8.28, "asymmetry": 0.76, "Vzz_axis": "towards a neighbouring P", "isotope": "17O", "quadrupole_coupling_size_MHz": 5.13, "highest_NQR_line_MHz": 1.41}, "O11": {"Vzz_1e21_V_per_m2": 11.2, "asymmetry": 0.36, "Vzz_axis": "at 16° to its shortest bond (to P)", "isotope": "17O", "quadrupole_coupling_size_MHz": 6.94, "highest_NQR_line_MHz": 2.03}, "O12": {"Vzz_1e21_V_per_m2": 13.6, "asymmetry": 0.26, "Vzz_axis": "at 19° to its shortest bond (to P)", "isotope": "17O", "quadrupole_coupling_size_MHz": 8.43, "highest_NQR_line_MHz": 2.5}, "O13": {"Vzz_1e21_V_per_m2": 9.21, "asymmetry": 0.75, "Vzz_axis": "towards a neighbouring P", "isotope": "17O", "quadrupole_coupling_size_MHz": 5.7, "highest_NQR_line_MHz": 1.57}, "O14": {"Vzz_1e21_V_per_m2": 12.7, "asymmetry": 0.48, "Vzz_axis": "at 27° to its shortest bond (to P)", "isotope": "17O", "quadrupole_coupling_size_MHz": 7.89, "highest_NQR_line_MHz": 2.27}}}, "structure": {"cell": {"a": 5.177, "b": 6.267, "c": 15.379, "alpha": 84.56, "beta": 78.77, "gamma": 72.87}, "sites": [["Ni", "2i", -0.0057, 0.1925, 0.3182], ["Ni", "2i", 0.1845, 0.7959, 0.0979], ["Ni", "2i", 0.2622, 0.4284, 0.8264], ["P", "2i", 0.1251, 0.6664, 0.3005], ["P", "2i", 0.291, 0.2913, 0.0422], ["P", "2i", 0.4012, 0.8888, 0.8176], ["P", "2i", 0.3949, 0.3206, 0.4272], ["O", "2i", 0.0545, 0.4823, 0.7111], ["O", "2i", -0.0451, 0.891, 0.3347], ["O", "2i", 0.1045, 0.5027, 0.0883], ["O", "2i", 0.1557, 0.1068, 0.0529], ["O", "2i", 0.2048, 0.1222, 0.8348], ["O", "2i", 0.2698, 0.7407, 0.7787], ["O", "2i", 0.2965, 0.7453, 0.581], ["O", "2i", 0.2707, 0.1529, 0.3998], ["O", "2i", 0.2599, 0.365, 0.5238], ["O", "2i", 0.3238, 0.6829, 0.2138], ["O", "2i", 0.3188, 0.0998, 0.2292], ["O", "2i", 0.3191, 0.5472, 0.369], ["O", "2i", 0.4158, 0.3404, 0.9467], ["O", "2i", 0.4375, 0.7814, 0.9142]], "relaxed_in": "r²SCAN+U+rVV10 (U = 2.4 eV on Ni)", "starting_structure": "a calculated one from the Materials Project"}, "ground_state": {"method": "r²SCAN+U+rVV10", "program": "our DFT code", "energy_above_hull_meV_per_atom": 113, "magnetic_order": "antiferromagnetic"}, "notes_on_the_results": {"notes": ["By Löwdin's projections, O12's p orbital along the axis of Vzz holds 1.49 electrons, and the two across it 1.81 each on average; O14's p orbital along the axis of Vzz holds 1.49 electrons, and the two across it 1.80 each on average; O9's p orbital along the axis of Vzz holds 1.79 electrons, and the two across it 1.46 each on average. These counts move charge from anions to cations, so they compare only between sites with like neighbours, and to about 0.03 electron. In our tests such counts followed large changes of a gradient, but not always those of about 10%.", "The gradient at Ni1, Ni2 and Ni3 is less sure than the known error says. In our repeats of gradients over 0.3 × 10²¹ V/m² that passed our other checks, our DFT code's and VASP's sizes differed by over a quarter at 17 of 48 sites of Ni and 12 of 44 of Ir, against 4% of all others.", "Where the asymmetry is near 1, Vzz's sign and axis say little.", "The remaining notes are on the crystal's structure and ground state.", "The crystal's relaxation moved far from the starting structure.", "The electrons with a U may settle in several states, and this is the lowest that a search found in this cell."]}, "run_times": {"this_property": ["Our DFT code, r²SCAN+U+rVV10 single point with electric field gradients (84 atoms, 120 k-points, spin-polarised): 28 min on 32 vCPUs (Intel Xeon).", "Our DFT code, r²SCAN+U+rVV10 single point (84 atoms, 120 k-points, spin-polarised): 17 min on 32 vCPUs (Intel Xeon).", "Together these used 24 vCPU-hours."]}}